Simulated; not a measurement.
{"formula": "CaLa2Cu2O7", "space_group": "I4/mmm", "property": "Bader charges", "method": {"name": "r²SCAN, with Bader's analysis of the density", "program": "our DFT code", "known_error": "In our tests on over 100 crystals, our DFT code's and VASP's mean charges of an element differed by 0.01 e in the median, and by about 0.3 e at most, in perchlorates, where our DFT code's match a calculation with all the electrons."}, "notes": ["Sites are numbered by element in the order of the structure's list, and are given only where an element's atoms differ by 0.05 e or more.", "A Bader charge is not an oxidation state: in a salt it's usually smaller, and in an alloy it also counts how the atoms share the space.", "Our own script averages the atoms' charges, and gives any maximum of the density on a bond between two like atoms of a non-metal or metalloid to those atoms.", "The remaining notes are on the crystal's structure and ground state.", "r²SCAN can choose the wrong magnetic order, or give one to a crystal that really has none."], "caution": "The crystal's structure or ground state is in some doubt; see the notes after the results.", "values": {"mean_charges_e": {"Ca": 1.65, "La": 2.11, "Cu": 1.4, "O": -1.24}, "charges_of_unlike_sites_e": {"O1": -1.14, "O2": -1.35, "O3": -1.21}, "mean_basin_volumes_Å3": {"Ca": 12.3, "La": 17.6, "Cu": 7.1, "O": 12.2}}, "structure": {"cell": {"a": 3.813, "c": 20.207}, "sites": [["Ca", "2a", 0, 0, 0], ["La", "4e", 0, 0, 0.1781], ["Cu", "4e", 0, 0, 0.4063], ["O", "2b", 0, 0, 0.5], ["O", "4e", 0, 0, 0.2977], ["O", "8g", 0, 0.5, 0.0979]], "relaxed_in": "r²SCAN", "starting_structure": "a calculated one from the Alexandria database"}, "ground_state": {"method": "r²SCAN", "program": "our DFT code", "energy_above_hull_meV_per_atom": 70, "magnetic_order": "antiferromagnetic"}, "notes_on_the_results": {"notes": ["The remaining notes are on the crystal's structure and ground state.", "Without a U, the gap in r²SCAN of a compound with moments on an open d shell can be several times too narrow."]}, "run_times": {"this_property": ["Our DFT code, r²SCAN single point with Bader charges (24 atoms, 189 k-points, spin-polarised): 35 s on 16 vCPUs (AMD EPYC)."]}}